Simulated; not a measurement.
{"formula": "LiNpBr6", "space_group": "R-3", "property": "relaxed structure and formation energy", "method": {"name": "r²SCAN+U (U = 1 eV on Np)", "program": "dft", "known_error": "On 18 oxides and halides of Np and Pu in our tests, each left out of the fit of its elements' energies, it missed measured formation enthalpies by 0.04 eV per atom on average, but, partly against estimated enthalpies, it put some halides 0.05 to 0.27 too low."}, "notes": ["A learned potential took the relaxation's first steps, and DFT finished it. No distortion of lower symmetry was looked for, except any that an order of spins or orbitals brings, so the crystal may be unstable against one.", "The values with spin–orbit coupling rest on a further run, with no atom moved and the spins started along c. All the others leave it out.", "The hull is built from a list of measured and predicted phases of these elements, in the same method. Most of those were relaxed by a learned potential and then loosely by DFT, which in a few left the potential's cell as it was.", "The energies of the metals with a U, and of O₂, F₂ and Cl₂, each have a shift that is fitted to measured formation enthalpies.", "In our tests on halides, partly against estimated enthalpies, the method favoured trivalent Np too much, by up to 0.25 eV per atom, which bears on the energy above the hull.", "The formation energy is relative to bcc Li, Np's fitted energy and solid Br₂.", "Our list of phases has no other structure of this formula, so none was compared.", "The moments on neptunium are the spins alone, without the orbital moment, which opposes the spin and is usually as large or larger. The real moments on neptunium, and their order, may be quite different, or they may vanish.", "Neptunium has no stable isotope, so this crystal is radioactive.", "Its gap is called direct or indirect in the zone of the magnetic cell, which is twice as large as the crystal's primitive cell and folds its bands.", "The formation energy isn't corrected for spin–orbit coupling.", "In our tests on NpO₂ and PuO₂, the gap in r²SCAN+U was 0.9 to 1.4 eV too narrow (against the measured gaps in McCleskey et al., J. Appl. Phys. 113, 013515, 2013).", "With spin–orbit coupling a gap in r²SCAN+U is usually too narrow, so it needn't be nearer the real one than the gap without.", "r²SCAN+U can choose the wrong magnetic order, or give one to a crystal that really has none."], "caution": "Some of these results are doubtful; see the notes after them.", "structure": {"cell": {"a": 6.798, "c": 18.956}, "sites": [["Li", "3a", 0, 0, 0], ["Np", "3b", 0, 0, 0.5], ["Br", "18f", 0.0093, 0.3477, 0.25]], "relaxed_in": "r²SCAN+U (U = 1 eV on Np)", "before_relaxation": {"source": "a calculated one from the Open Quantum Materials Database", "space_group": "R-3", "cell": {"a": 7.001, "c": 18.842}, "sites": [["Li", "3a", 0, 0, 0], ["Np", "3b", 0, 0, 0.5], ["Br", "18f", 0.0102, 0.3636, 0.2493]]}}, "values": {"formation_energy_eV_per_atom": -1.355, "energy_above_hull_meV_per_atom": 91, "band_gap_eV": 0.97, "gap_is_direct": false, "least_direct_gap_eV": 0.99, "density_g_per_cm3": 4.75, "volume_Å3_per_atom": 31.61, "magnetic_order": "antiferromagnetic", "kind_of_order_is_decided_in_this_method": true, "net_moment_μB_per_formula_unit": 0.0, "band_gap_with_spin_orbit_eV": 0.81, "dimensions_of_bonding": 3, "is_polar": false, "nearest_neighbours_Å": {"Np–Br": 2.7, "Li–Br": 2.78}, "neighbours": {"Li": "6 Br at 2.78 Å [LiBr₆ octahedron]", "Np": "6 Br at 2.70 Å [NpBr₆ octahedron]", "Br": "1 Np at 2.70 Å and 1 Li at 2.78 Å"}, "lowest_mixture_of_other_formulas": [{"formula": "Li2NpBr6", "space_group": "P-31c", "share_of_atoms": 0.562, "formation_energy_eV_per_atom": -1.693, "structure_is_by_analogy": true}, {"formula": "NpBr3", "space_group": "P6_3/m", "share_of_atoms": 0.25, "formation_energy_eV_per_atom": -1.975, "structure_is_by_analogy": true}, {"formula": "Br2", "share_of_atoms": 0.188}], "energy_above_that_mixture_meV_per_atom": 91}, "notes_on_the_results": {"notes": ["Through its 6 Br, Li shares corners with 6 Np. Through its 6 Br, Np shares corners with 6 Li.", "Occupations of the f shells' natural orbitals, out of 1 for each spin, with U = 1 eV on Np: Np, majority 1.00 × 2, 0.45 × 2, 0.16, 0.10 × 2 and minority 0.14, 0.13 × 2, 0.07 × 2, 0.03, 0.00. These 5f orbitals are found without spin–orbit coupling, which would mix them, so the real states are combinations of them.", "The electrons with a U may settle in several states, and this is the lowest that a search found in this cell."]}, "run_times": {"relaxation_and_ground_state": ["The learned potential PET-OMat, first guess at the structure, which DFT may not use (8 atoms): 9 s on 4 vCPUs (AMD EPYC).", "r²SCAN+U single point, 10 runs: from 23 s (8 atoms, 50 k-points, spin-polarised) to 93 s (8 atoms, 200 k-points, spin-polarised) on 4 vCPUs (Intel Xeon), summing to 7.8 min.", "r²SCAN+U single point, 4 runs (16 atoms, spin-polarised): from 25 s (54 k-points, light settings) to 80 s (100 k-points) on 16 vCPUs (Intel Xeon), summing to 2.7 min.", "r²SCAN+U search for the lowest filling of the orbitals, 2 runs (spin-polarised, light settings): 29 s (16 atoms, 8 k-points) and 2.3 min (8 atoms, 16 k-points) on 4 vCPUs (Intel Xeon).", "r²SCAN+U relaxation, 2 runs (8 atoms, spin-polarised): 22 s (98 k-points, 2 steps) and 61 s (50 k-points, 7 steps) on 16 vCPUs (Intel Xeon).", "r²SCAN+U single point with band energies, 4 runs (16 atoms, spin-polarised): from 33 s (24 k-points, bands at 16 k-points) to 80 s (100 k-points, bands at 145 k-points) on 16 vCPUs (Intel Xeon), summing to 4.3 min.", "r²SCAN+U+SOC single point with band energies, 2 runs (16 atoms, 24 k-points): 5.4 min (bands at 16 k-points) and 46 min (with a search for the band edges over many further k-points) on 16 vCPUs (Intel Xeon).", "Together these used 17 vCPU-hours."]}}